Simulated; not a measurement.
{"material": "Be₅Au on Si(001)", "family": "metallic compounds on silicon and germanium", "design": {"semiconductor": "Si", "face": "(001)", "contact": "Be5Au"}, "name": "Be₅Au on Si(001)", "semiconductor": "Si", "semiconductor_face": "(001)", "contact": "Be5Au", "contact_structure": "relaxed from COD 1510596", "contact_space_group": "F-43m", "spin": "none, so any magnetic order is left out", "terminating_element": null, "segregated_element": null, "method": "Periodic cells of alternating semiconductor and contact, each with two interfaces and its own orientation of the contact, which takes the strain. The learned potential PET-MAD chose each cell's endings and arrangement. Our DFT code then relaxed all but the semiconductor's middle in r²SCAN (PAW, 480 eV). A barrier joins r²SCAN's Fermi level to the bulk's HSE06 band edges through the electrostatic potential in that middle, with spin–orbit coupling in the valence edge. It and the interface energy are means of the cell's two interfaces. The interface energy is against the bulk semiconductor and the strained contact, whose strain energy is the learned potential's, at the chemical potentials given, which are in the middle of any range that is left free, and against the pure element for any added atoms. That with no reservoir has each cell at the potentials that favour it least, of those that the two crystals allow. A relaxation has settled once its forces are under 0.12 eV/Å and the next step promises under 0.03 eV, or once they are under 0.35 eV/Å and two steps have gained under 0.03 eV.", "check_against_measurements": {"summary": "This method failed its comparison with measurements on such contacts. Against published barriers of 12 compound contacts on Si and Ge, half of them sputtered nitrides and most with one reading, it was 0.30 eV off (root mean square). The difference between two contacts was 0.36 eV off, which is worse than the 0.26 eV of predicting none, and had the right sign in only 7 of 18 pairs that differ by 0.2 eV or more. Three of the nitrides, including the worst miss, had an amorphous layer at the interface, which the calculation lacks, but it fails without them too. SiGe and interface energies are unchecked. So these values are this method's, and aren't known to be a real contact's.", "properties": {}}, "notes": ["with one cell, the barrier is that of the arrangement found, and another search could give a different one", "every interface is clean and at 0 K; the search lets the outer 3 to 4 Å of each crystal mix, which for a reactive metal can take up most or all of the contact, as that may be only 11 Å thick", "the search is short and can miss the lowest arrangement, and the barriers have no image lowering or band bending", "the k-mesh is shifted to leave out the zone's centre, so states at a band's very edge aren't sampled; a negative barrier means that the Fermi level lies in the band, and its size is rough", "VASP supplied the band edges' small steps from the k-mesh to the true extrema, and the spin–orbit shift"], "electron_barrier_eV": 0.54, "hole_barrier_eV": 0.58, "hse06_band_gap_eV": 1.12, "interface_energy_J_per_m2": 1.18, "interface_energy_with_no_reservoir_J_per_m2": 1.35, "values_are": "means over the cells", "cells_without_a_result": 0, "barrier_standard_error_eV": 0.14, "barrier_standard_error_is": "from the 0.14 eV by which such a contact's cells usually scatter", "chemical_potentials_against_the_elements_eV": {"Si": 0.0, "Be": -0.05, "Au": -0.27}, "cells": [{"contact_face": "(100)", "contact_strains_percent": [-0.3, -0.3], "area_angstrom2": 74.0, "formula": "Au22Be82Si79", "electron_barrier_eV": 0.54, "hole_barrier_eV": 0.58, "interface_energy_J_per_m2": 1.18, "k_mesh": [4, 4, 1], "largest_force_eV_per_angstrom": 0.063, "relaxation_settled": true, "thickest_mixed_layer_angstrom": 0.2, "contact_atoms": 104, "contact_atoms_over_3.6_angstrom_from_the_semiconductors": 74, "structure_from_the_learned_potential": {"lattice_angstrom": [[3.846, 7.693, 0.0], [-7.693, 3.846, 0.0], [-4.768, -2.347, 35.609]], "species": ["Au", "Au", "Au", "Au", "Be", "Be", "Be", "Be", "Be", "Be", "Be", "Be", "Be", "Be", "Be", "Be", "Be", "Be", "Be", "Be", "Be", "Be", "Be", "Be", "Au", "Au", "Au", "Au", "Be", "Au", "Si", "Si", "Si", "Si", "Si", "Si", "Si", "Si", "Si", "Si", "Si", "Si", "Si", "Si", "Si", "Si", "Si", "Si", "Si", "Si", "Si", "Si", "Si", "Si", "Si", "Si", "Si", "Si", "Si", "Si", "Si", "Si", "Si", "Si", "Si", "Si", "Si", "Si", "Si", "Si", "Si", "Si", "Si", "Si", "Si", "Si", "Si", "Si", "Si", "Si", "Si", "Si", "Si", "Si", "Si", "Si", "Si", "Si", "Si", "Si", "Si", "Si", "Si", "Si", "Si", "Si", "Si", "Si", "Si", "Si", "Si", "Si", "Si", "Si", "Si", "Si", "Si", "Au", "Si", "Si", "Be", "Au", "Au", "Au", "Au", "Be", "Be", "Be", "Be", "Be", "Be", "Be", "Be", "Be", "Be", "Be", "Be", "Be", "Be", "Be", "Be", "Be", "Be", "Be", "Be", "Au", "Au", "Au", "Au", "Be", "Be", "Be", "Be", "Be", "Be", "Be", "Be", "Be", "Be", "Be", "Be", "Be", "Be", "Be", "Be", "Be", "Be", "Be", "Be", "Au", "Au", "Au", "Au", "Be", "Be", "Be", "Be", "Be", "Be", "Be", "Be", "Be", "Be", "Be", "Be", "Be", "Be", "Be", "Be", "Be", "Be", "Be", "Be"], "cartesian_positions_angstrom": [[-1.61, 6.686, -15.008], [-3.514, 2.832, -14.961], [2.237, 4.783, -14.958], [0.32, 0.904, -14.844], [-3.026, 8.595, -14.23], [-4.048, 6.717, -14.193], [-0.147, 4.739, -14.164], [-2.04, 10.525, -14.174], [0.755, 6.701, -14.14], [-1.15, 2.854, -14.104], [1.7, 8.611, -14.063], [-4.929, 4.788, -14.058], [-0.737, 8.548, -13.573], [-2.601, 4.903, -13.486], [3.15, 6.628, -13.47], [1.38, 2.892, -13.413], [-2.59, 7.08, -12.676], [-0.746, 6.083, -12.613], [1.309, 5.32, -12.571], [-0.613, 1.486, -12.529], [-6.354, 4.344, -12.516], [-2.594, 2.342, -12.501], [-4.483, 8.124, -12.526], [-4.463, 5.953, -12.257], [-2.47, 9.424, -12.142], [-0.436, 3.774, -11.872], [0.783, 7.722, -11.862], [-4.205, 3.729, -11.758], [-2.405, 5.331, -11.285], [3.529, 7.437, -11.063], [0.048, 5.792, -10.353], [0.113, 9.531, -10.279], [-0.071, 2.023, -10.186], [-3.961, 6.584, -10.156], [-3.789, 8.969, -9.986], [-1.915, 5.834, -8.94], [1.906, 5.735, -8.858], [-5.803, 5.861, -8.87], [-1.807, 9.516, -8.854], [-1.932, 1.961, -8.791], [-5.746, 3.848, -7.587], [-1.955, 3.914, -7.513], [1.939, 7.686, -7.5], [-1.863, 7.669, -7.438], [1.866, 3.856, -7.417], [0.046, 7.674, -6.098], [-3.866, 3.862, -6.145], [-3.843, 7.691, -6.125], [-7.661, 3.839, -6.161], [-0.057, 3.863, -6.102], [0.0, 9.616, -4.76], [-3.846, 5.77, -4.76], [-3.846, 9.616, -4.76], [0.0, 1.923, -4.76], [0.0, 5.77, -4.76], [1.923, 5.77, -3.4], [-1.923, 1.923, -3.4], [-1.923, 5.77, -3.4], [-1.923, 9.616, -3.4], [-5.77, 5.77, -3.4], [1.923, 7.693, -2.04], [-1.923, 3.846, -2.04], [-1.923, 7.693, -2.04], [-5.77, 3.846, -2.04], [-5.77, 7.693, -2.04], [-3.846, 7.693, -0.68], [-7.693, 3.846, -0.68], [0.0, 3.846, -0.68], [0.0, 7.693, -0.68], [-3.846, 3.846, -0.68], [-3.846, 9.616, 0.68], [0.0, 1.923, 0.68], [0.0, 5.77, 0.68], [0.0, 9.616, 0.68], [-3.846, 5.77, 0.68], [-1.923, 5.77, 2.04], [-1.923, 9.616, 2.04], [-5.77, 5.77, 2.04], [1.923, 5.77, 2.04], [-1.923, 1.923, 2.04], [-1.923, 7.693, 3.4], [-5.77, 3.846, 3.4], [-5.77, 7.693, 3.4], [1.923, 7.693, 3.4], [-1.923, 3.846, 3.4], [0.0, 3.846, 4.76], [0.0, 7.693, 4.76], [-3.846, 3.846, 4.76], [-3.846, 7.693, 4.76], [-3.846, 11.539, 4.76], [0.012, 5.783, 6.152], [-0.026, 9.6, 6.162], [-3.903, 5.778, 6.054], [-3.792, 9.63, 6.103], [0.012, 1.893, 6.164], [-2.027, 5.789, 7.397], [2.026, 5.819, 7.475], [-5.727, 5.756, 7.517], [-1.939, 1.832, 7.535], [-1.942, 9.618, 7.568], [-2.025, 3.848, 8.703], [-5.669, 7.755, 8.793], [-2.035, 7.632, 8.882], [-5.594, 3.859, 8.936], [1.798, 7.614, 9.025], [-0.046, 4.472, 9.73], [-0.203, 6.829, 10.125], [-3.668, 3.124, 10.323], [-3.871, 7.638, 10.357], [-7.204, 4.643, 10.501], [-1.505, 1.981, 10.598], [2.325, 7.333, 11.611], [-1.62, 9.1, 11.701], [-3.424, 5.548, 11.722], [0.285, 3.198, 11.754], [-0.96, 5.306, 12.017], [-4.042, 9.163, 12.128], [0.766, 9.228, 12.178], [-2.125, 3.444, 12.212], [-2.952, 11.039, 12.271], [-5.014, 7.252, 12.282], [-5.851, 5.248, 12.284], [-0.078, 7.233, 12.308], [-4.44, 3.437, 13.013], [1.357, 5.29, 13.028], [-2.472, 7.255, 13.151], [-0.681, 1.485, 13.208], [-2.511, 4.867, 13.797], [3.217, 6.749, 13.795], [-2.569, 9.597, 13.818], [1.336, 7.757, 13.803], [-0.61, 3.878, 13.833], [-0.607, 8.672, 13.831], [1.296, 2.868, 13.871], [-4.46, 5.793, 13.868], [-4.46, 8.196, 14.549], [-0.584, 6.268, 14.548], [-2.55, 2.453, 14.56], [-6.393, 4.323, 14.571], [2.749, 8.198, 15.341], [-1.098, 10.114, 15.34], [0.826, 4.346, 15.363], [-3.001, 6.264, 15.356], [1.792, 6.279, 15.346], [-2.041, 8.192, 15.353], [-0.149, 2.443, 15.379], [-3.961, 4.354, 15.358], [-5.406, 6.26, 16.065], [-1.554, 4.361, 16.044], [-3.49, 10.108, 16.081], [0.357, 8.208, 16.084], [2.284, 4.829, 16.862], [-1.566, 6.75, 16.888], [0.348, 0.971, 16.865], [-3.499, 2.902, 16.876], [-3.496, 7.717, 16.862], [0.351, 5.793, 16.881], [-5.429, 3.863, 16.862], [-1.586, 1.938, 16.884], [-1.571, 9.152, 17.635], [2.272, 7.227, 17.635], [-3.486, 5.304, 17.64], [0.346, 3.388, 17.626], [-3.976, 9.144, 18.377], [-0.136, 7.221, 18.41], [-5.898, 5.304, 18.362], [-2.06, 3.388, 18.396], [-4.928, 7.228, 18.358], [-1.091, 5.321, 18.41], [-3.014, 11.073, 18.377], [0.825, 9.157, 18.391], [-4.455, 3.377, 19.173], [-0.624, 1.448, 19.176], [-2.512, 7.217, 19.193], [1.322, 5.291, 19.242], [-4.451, 5.797, 19.912], [-0.6, 3.876, 19.916], [-2.538, 9.617, 19.931], [1.301, 7.7, 19.928], [-2.531, 4.837, 19.961], [1.322, 2.927, 19.878], [-0.616, 8.654, 19.936], [3.221, 6.731, 19.922]]}, "structure_relaxed_in_r2scan": {"lattice_angstrom": [[3.846, 7.693, 0.0], [-7.693, 3.846, 0.0], [-4.757, -2.354, 35.607]], "species": ["Au", "Au", "Au", "Au", "Be", "Be", "Be", "Be", "Be", "Be", "Be", "Be", "Be", "Be", "Be", "Be", "Be", "Be", "Be", "Be", "Be", "Be", "Be", "Be", "Au", "Au", "Au", "Au", "Be", "Au", "Si", "Si", "Si", "Si", "Si", "Si", "Si", "Si", "Si", "Si", "Si", "Si", "Si", "Si", "Si", "Si", "Si", "Si", "Si", "Si", "Si", "Si", "Si", "Si", "Si", "Si", "Si", "Si", "Si", "Si", "Si", "Si", "Si", "Si", "Si", "Si", "Si", "Si", "Si", "Si", "Si", "Si", "Si", "Si", "Si", "Si", "Si", "Si", "Si", "Si", "Si", "Si", "Si", "Si", "Si", "Si", "Si", "Si", "Si", "Si", "Si", "Si", "Si", "Si", "Si", "Si", "Si", "Si", "Si", "Si", "Si", "Si", "Si", "Si", "Si", "Si", "Si", "Au", "Si", "Si", "Be", "Au", "Au", "Au", "Au", "Be", "Be", "Be", "Be", "Be", "Be", "Be", "Be", "Be", "Be", "Be", "Be", "Be", "Be", "Be", "Be", "Be", "Be", "Be", "Be", "Au", "Au", "Au", "Au", "Be", "Be", "Be", "Be", "Be", "Be", "Be", "Be", "Be", "Be", "Be", "Be", "Be", "Be", "Be", "Be", "Be", "Be", "Be", "Be", "Au", "Au", "Au", "Au", "Be", "Be", "Be", "Be", "Be", "Be", "Be", "Be", "Be", "Be", "Be", "Be", "Be", "Be", "Be", "Be", "Be", "Be", "Be", "Be"], "cartesian_positions_angstrom": [[-1.636, 6.691, -15.034], [-3.531, 2.852, -14.961], [2.224, 4.775, -14.979], [0.308, 0.906, -14.828], [-3.038, 8.608, -14.229], [-4.059, 6.714, -14.169], [-0.161, 4.734, -14.14], [-2.038, 10.518, -14.15], [0.712, 6.724, -14.132], [-1.182, 2.867, -14.086], [1.668, 8.612, -14.045], [-4.929, 4.826, -14.006], [-0.761, 8.575, -13.626], [-2.611, 4.919, -13.507], [3.111, 6.62, -13.498], [1.38, 2.872, -13.408], [-2.594, 7.098, -12.654], [-0.765, 6.06, -12.612], [1.283, 5.364, -12.585], [-0.649, 1.494, -12.532], [-6.416, 4.343, -12.453], [-2.611, 2.336, -12.486], [-4.499, 8.151, -12.542], [-4.431, 5.975, -12.234], [-2.484, 9.424, -12.138], [-0.439, 3.763, -11.871], [0.691, 7.755, -11.877], [-4.27, 3.729, -11.804], [-2.438, 5.263, -11.301], [3.406, 7.368, -11.077], [0.055, 5.797, -10.345], [0.101, 9.577, -10.259], [-0.055, 1.954, -10.206], [-3.926, 6.578, -10.113], [-3.717, 8.954, -9.953], [-1.886, 5.846, -8.919], [1.93, 5.726, -8.866], [-5.797, 5.843, -8.871], [-1.774, 9.524, -8.798], [-1.924, 1.954, -8.805], [-5.741, 3.851, -7.563], [-1.931, 3.902, -7.516], [1.939, 7.684, -7.505], [-1.848, 7.674, -7.408], [1.877, 3.851, -7.428], [0.06, 7.67, -6.087], [-3.852, 3.862, -6.146], [-3.841, 7.688, -6.123], [-7.662, 3.842, -6.157], [-0.039, 3.865, -6.102], [0.0, 9.616, -4.76], [-3.846, 5.77, -4.76], [-3.846, 9.616, -4.76], [0.0, 1.923, -4.76], [0.0, 5.77, -4.76], [1.923, 5.77, -3.4], [-1.923, 1.923, -3.4], [-1.923, 5.77, -3.4], [-1.923, 9.616, -3.4], [-5.77, 5.77, -3.4], [1.923, 7.693, -2.04], [-1.923, 3.846, -2.04], [-1.923, 7.693, -2.04], [-5.77, 3.846, -2.04], [-5.77, 7.693, -2.04], [-3.846, 7.693, -0.68], [-7.693, 3.846, -0.68], [0.0, 3.846, -0.68], [0.0, 7.693, -0.68], [-3.846, 3.846, -0.68], [-3.846, 9.616, 0.68], [0.0, 1.923, 0.68], [0.0, 5.77, 0.68], [0.0, 9.616, 0.68], [-3.846, 5.77, 0.68], [-1.923, 5.77, 2.04], [-1.923, 9.616, 2.04], [-5.77, 5.77, 2.04], [1.923, 5.77, 2.04], [-1.923, 1.923, 2.04], [-1.923, 7.693, 3.4], [-5.77, 3.846, 3.4], [-5.77, 7.693, 3.4], [1.923, 7.693, 3.4], [-1.923, 3.846, 3.4], [0.0, 3.846, 4.76], [0.0, 7.693, 4.76], [-3.846, 3.846, 4.76], [-3.846, 7.693, 4.76], [-3.846, 11.539, 4.76], [0.014, 5.783, 6.156], [-0.016, 9.601, 6.156], [-3.896, 5.779, 6.053], [-3.788, 9.625, 6.097], [0.028, 1.893, 6.161], [-2.023, 5.779, 7.397], [2.033, 5.816, 7.47], [-5.711, 5.739, 7.525], [-1.917, 1.847, 7.514], [-1.936, 9.608, 7.558], [-2.025, 3.846, 8.706], [-5.648, 7.747, 8.787], [-2.02, 7.628, 8.873], [-5.589, 3.827, 8.95], [1.804, 7.629, 9.001], [-0.025, 4.474, 9.707], [-0.184, 6.841, 10.103], [-3.671, 3.125, 10.351], [-3.839, 7.654, 10.345], [-7.221, 4.634, 10.501], [-1.493, 2.025, 10.581], [2.325, 7.364, 11.614], [-1.614, 9.14, 11.737], [-3.427, 5.584, 11.726], [0.279, 3.218, 11.746], [-0.989, 5.33, 12.01], [-4.033, 9.18, 12.095], [0.757, 9.222, 12.177], [-2.127, 3.466, 12.174], [-2.962, 11.055, 12.277], [-5.026, 7.266, 12.269], [-5.856, 5.264, 12.268], [-0.101, 7.251, 12.296], [-4.441, 3.454, 12.962], [1.365, 5.283, 12.985], [-2.47, 7.277, 13.166], [-0.693, 1.499, 13.186], [-2.539, 4.874, 13.766], [3.195, 6.744, 13.775], [-2.583, 9.586, 13.814], [1.338, 7.761, 13.773], [-0.621, 3.868, 13.816], [-0.623, 8.662, 13.832], [1.271, 2.865, 13.841], [-4.468, 5.792, 13.85], [-4.473, 8.197, 14.584], [-0.606, 6.26, 14.584], [-2.576, 2.45, 14.565], [-6.4, 4.324, 14.584], [2.744, 8.204, 15.316], [-1.106, 10.125, 15.314], [0.816, 4.35, 15.333], [-3.013, 6.277, 15.335], [1.781, 6.271, 15.31], [-2.058, 8.191, 15.351], [-0.179, 2.431, 15.355], [-3.989, 4.342, 15.324], [-5.402, 6.245, 16.058], [-1.575, 4.342, 16.065], [-3.502, 10.114, 16.084], [0.335, 8.211, 16.104], [2.272, 4.83, 16.851], [-1.576, 6.752, 16.881], [0.332, 0.974, 16.853], [-3.507, 2.898, 16.854], [-3.501, 7.715, 16.861], [0.343, 5.795, 16.866], [-5.43, 3.863, 16.851], [-1.592, 1.928, 16.882], [-1.579, 9.154, 17.647], [2.257, 7.209, 17.651], [-3.487, 5.304, 17.628], [0.338, 3.399, 17.617], [-3.978, 9.145, 18.388], [-0.144, 7.224, 18.42], [-5.908, 5.314, 18.346], [-2.067, 3.39, 18.396], [-4.934, 7.222, 18.358], [-1.105, 5.32, 18.421], [-3.019, 11.074, 18.375], [0.818, 9.143, 18.382], [-4.475, 3.392, 19.159], [-0.625, 1.47, 19.142], [-2.542, 7.226, 19.185], [1.308, 5.298, 19.225], [-4.468, 5.789, 19.908], [-0.61, 3.886, 19.925], [-2.544, 9.627, 19.95], [1.281, 7.7, 19.962], [-2.541, 4.828, 19.974], [1.327, 2.923, 19.882], [-0.613, 8.652, 19.954], [3.223, 6.727, 19.943]]}}], "notes_on_the_results": {"notes": ["the search could add or remove atoms at the chemical potentials given, as if from a reservoir, and the interface energy includes what that gained; had the two crystals been their only source, with pure elements left over, the same cells would give 1.35 J/m², or less if those elements reacted in turn"]}, "run_times": ["structure search with the learned potential PET-MAD (183 atoms): 1,625 s on 16 vCPUs (AMD EPYC).", "r²SCAN relaxation in our DFT code (183 atoms): 161 s on 16 vCPUs (Intel Xeon).", "r²SCAN single point in our DFT code (183 atoms): 1,433 s on 16 vCPUs (Intel Xeon)."]}